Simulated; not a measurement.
{"material": "amorphous Ni₅₅Ta₂₀Si₁₅Al₁₀", "nominal_atomic_percent": {"Al": 10.0, "Ni": 55.0, "Si": 15.0, "Ta": 20.0}, "how_its_cells_were_made": "The learned potential PET-MAD-S 1.6 cooled 6 melts of about 100 atoms (starting temperature 2200 to 2700 K) at 24 to 30 K/ps, with its pressure corrected to DFT's, to 45% of their starting temperature, and then to 300 K in a few ps. VASP, in r²SCAN at one k-point, without spin, then relaxed each glass's atoms and volume at 0 K. So fast a quench leaves more disorder than a real glass has, and the composition may really crystallise or unmix.", "cell": "Number 6 of 6. One cell's values scatter about the glass's.", "atoms_in_the_cell": {"Al": 10, "Ni": 55, "Si": 15, "Ta": 20}, "structure": {"method": "A learned potential's quench, relaxed in r²SCAN by VASP.", "cubic_cell_side_angstrom": 10.805, "positions_angstrom": {"Al": [[0.98, 5.66, 6.19], [7.11, 5.25, 1.48], [3.47, 4.93, 3.27], [5.69, 10.21, 1.38], [4.93, 5.91, 8.01], [4.39, 1.08, 5.7], [7.24, 10.48, 5.61], [3.12, 7.91, 5.71], [6.13, 1.39, 3.52], [3.3, 4.35, 9.42]], "Ni": [[5.75, 3.82, 2.78], [7.46, 10.13, 3.05], [3.88, 0.34, 2.82], [8.57, 1.32, 3.89], [8.05, 3.05, 1.96], [9.71, 2.17, 0.4], [0.39, 0.93, 8.05], [0.98, 8.12, 6.66], [3.81, 7.34, 3.44], [4.94, 2.59, 9.83], [10.15, 7.23, 5.03], [9.29, 2.13, 8.64], [3.96, 5.58, 5.7], [6.45, 7.93, 2.25], [1.65, 6.47, 4.12], [1.83, 1.66, 6.32], [2.35, 9.1, 10.23], [6.38, 0.55, 10.21], [8.54, 8.25, 9.46], [7.58, 8.24, 4.49], [2.51, 10.28, 5.26], [2.49, 2.11, 8.77], [8.59, 7.04, 0.91], [5.77, 5.06, 10.01], [10.66, 6.79, 2.4], [3.3, 2.74, 2.28], [2.69, 4.77, 0.79], [3.25, 3.28, 5.07], [9.04, 10.61, 7.38], [7.91, 9.36, 0.75], [2.61, 6.27, 7.76], [4.79, 6.1, 1.46], [6.44, 5.04, 6.4], [1.31, 2.89, 0.77], [3.58, 6.69, 10.08], [7.11, 1.29, 8.0], [9.48, 9.81, 4.72], [1.54, 0.96, 2.13], [4.66, 9.64, 9.98], [0.05, 9.32, 8.67], [0.36, 0.75, 4.37], [1.19, 4.61, 2.56], [7.19, 6.74, 8.14], [4.11, 8.54, 1.35], [6.78, 2.06, 5.73], [4.62, 9.74, 6.62], [0.48, 3.48, 7.48], [5.63, 1.86, 1.31], [9.59, 4.65, 6.2], [8.43, 6.24, 3.25], [0.95, 5.3, 9.67], [9.47, 4.46, 8.87], [0.75, 3.48, 4.98], [8.51, 8.41, 6.79], [4.7, 0.74, 8.33]], "Si": [[10.33, 5.15, 3.96], [1.38, 7.49, 9.14], [0.37, 3.01, 9.61], [2.05, 9.71, 1.53], [7.85, 3.49, 7.37], [5.36, 3.71, 4.92], [8.15, 6.34, 5.69], [4.72, 3.87, 0.82], [2.61, 3.94, 7.05], [4.04, 8.21, 8.38], [2.36, 1.6, 4.07], [0.31, 10.24, 6.28], [8.05, 5.74, 9.96], [7.8, 0.93, 1.31], [9.1, 8.41, 2.75]], "Ta": [[7.39, 2.98, 10.22], [0.81, 0.46, 10.45], [2.12, 7.01, 1.44], [5.1, 3.14, 7.5], [2.51, 10.38, 7.93], [9.66, 1.9, 6.07], [5.97, 6.14, 3.97], [3.5, 0.88, 0.16], [10.07, 10.69, 2.11], [5.94, 7.73, 6.24], [6.11, 7.62, 10.53], [9.94, 6.73, 8.01], [10.59, 8.53, 0.4], [1.0, 8.91, 3.74], [6.62, 9.6, 8.33], [5.07, 9.37, 4.03], [10.09, 4.85, 0.74], [8.95, 10.8, 9.88], [7.97, 3.87, 4.35], [10.49, 2.68, 2.82]]}}, "density": {"method": "The volume that VASP's r²SCAN gave after the learned potential's quench.", "known_error": "Against 31 measured amorphous metals it was 3% high on average, and its root-mean-square error in a change was 9%.", "g_per_cm3": 9.92}, "resistivity": {"method": "Calculated by the Kubo–Greenwood formula, in r²SCAN without spin, by our plane-wave PAW DFT code, at 500 eV on a shifted 3×3×3 mesh. The formula's delta function is broadened to a half-width of 0.1 eV at 1/e of its height. The conductivity is averaged over the axes. The structure is VASP's relaxed one, with no thermal motion, so the temperature enters only by the Fermi function. Spin–orbit coupling, localisation beyond the cell, and a real sample's impurities, voids and surfaces are left out.", "known_error": "It narrowly missed our bar on 93 measured amorphous metals with under 40% of Mn, Fe and Co. It was about 10% low on average, and the root-mean-square error of the logarithm was 26% (32% among films), against 53% for one constant. By a split made afterwards, the 71 that are based on transition metals give 21% against 28%, with 83% of clearly different pairs in the right order, where our bar is 85%. All ten that measure over 300 µΩ cm came out at 0.4 to 0.7 of that. Only one of the 93 held nitrogen, and none was a boride or phosphide of an early transition metal.", "at_300_k_microohm_cm": 184.0, "at_other_broadenings_microohm_cm": {"0.05 eV": 176.0, "0.2 eV": 186.0, "0.4 eV": 179.0}, "notes_on_the_results": {"cautions": ["Among the checked alloys that were calculated at 100 to 200 µΩ cm, one constant did as well as this method (22%), so a small difference from another such alloy may not be real."]}}, "density_of_states": {"method": "Our sums over the same levels, in r²SCAN without spin, by our plane-wave PAW DFT code, each broadened by exp(−x²/s²) with s = 0.15 eV, and counting both spins.", "known_error": "It wasn't checked against measurements. A measured Sommerfeld coefficient is larger than the bare one, by the electrons' coupling to vibrations and spins.", "at_the_fermi_level_per_ev_and_atom": 0.56}, "run_times": ["r²SCAN ground state and Kubo–Greenwood sums in our DFT code (100 atoms): 245 s on 16 vCPUs (AMD EPYC)."]}